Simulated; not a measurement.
{"material": "HfNi₂Si₂ on β-Ga₂O₃(001)", "family": "contacts to zinc oxide and gallium oxide", "design": {"semiconductor": "beta-Ga2O3", "face": "(001)", "contact": "HfNi2Si2"}, "name": "HfNi₂Si₂ on β-Ga₂O₃(001)", "semiconductor": "beta-Ga2O3", "semiconductor_face": "(001)", "contact": "HfNi2Si2", "contact_structure": "relaxed from COD 1539240", "contact_space_group": "I4/mmm", "spin": "none, so any magnetic order is left out", "terminating_element": null, "segregated_element": null, "method": "Periodic cells of alternating semiconductor and contact, each with two interfaces and its own orientation of the contact, which takes the strain. The learned potential PET-MAD chose each cell's endings and arrangement. The DFT code then relaxed all but the semiconductor's middle in r²SCAN (PAW, 480 eV). A barrier joins r²SCAN's Fermi level to the bulk's HSE06 band edges through the electrostatic potential in that middle. It and the interface energy are means of the cell's two interfaces. The interface energy is against the bulk semiconductor and the strained contact, whose strain energy is the learned potential's, at the chemical potentials given, which are in the middle of any range that is left free, and against the pure element for any added atoms. That with no reservoir has each cell at the potentials that favour it least, of those that the two crystals allow. A relaxation has settled once its forces are under 0.12 eV/Å and the next step promises under 0.03 eV, or once they are under 0.35 eV/Å and two steps have gained under 0.03 eV.", "check_against_measurements": {"summary": "This method failed its comparison with measurements on such contacts. Against published electron barriers of 28 contacts on ZnO and β-Ga₂O₃, it was 0.57 eV off (root mean square), and 0.28 eV too low on average. The difference between two contacts was 0.75 eV off, which is worse than the 0.25 eV of predicting none, as it makes barriers vary with the metal far more than measured ones do. Compounds and interface energies are unchecked. That comparison came before the search was made to favour stoichiometric faces, and a rerun of most of its cases was still worse than predicting none. The calculated gaps of ZnO and β-Ga₂O₃ are only 2.50 and 4.19 eV, against a measured 3.35 (as quoted in Allen's thesis, University of Canterbury, 2008) and 4.88 (as quoted by Mock et al., Physical Review B 96, 245205, 2017), so hole barriers are probably too low. So these values are this method's, and aren't known to be a real contact's.", "properties": {}}, "notes": ["every interface is clean and at 0 K; the search lets the outer 3 to 4 Å of each crystal mix, which for a reactive metal can take up most or all of the contact, as that may be only 11 Å thick", "the search is short and can miss the lowest arrangement, and the barriers have no image lowering or band bending", "the k-mesh is shifted to leave out the zone's centre, so states at a band's very edge aren't sampled; a negative barrier means that the Fermi level lies in the band, and its size is rough", "in choosing the cells, any more or less O than a stoichiometric face has was priced at whichever end of the semiconductor's range of chemical potentials favours it least"], "caution": "Some of these results are doubtful; see the notes after them.", "electron_barrier_eV": 0.24, "hole_barrier_eV": 3.95, "hse06_band_gap_eV": 4.19, "interface_energy_J_per_m2": 0.34, "interface_energy_with_no_reservoir_J_per_m2": 1.98, "values_are": "means over the cells", "cells_without_a_result": 0, "barrier_standard_error_eV": 0.14, "barrier_standard_error_is": "from the 0.27 eV by which such a contact's cells usually scatter", "chemical_potentials_against_the_elements_eV": {"Ga": -2.61, "O": -1.74, "Hf": -1.29, "Ni": -0.65, "Si": -0.65}, "cells": [{"contact_face": "(101)", "contact_strains_percent": [3.0, -5.9], "area_angstrom2": 74.5, "formula": "Ga65Hf22Ni32O103Si32", "electron_barrier_eV": 0.03, "hole_barrier_eV": 4.15, "interface_energy_J_per_m2": -0.09, "k_mesh": [4, 4, 1], "largest_force_eV_per_angstrom": 0.09, "relaxation_settled": true, "thickest_mixed_layer_angstrom": 0.4, "contact_atoms": 86, "contact_atoms_over_3.6_angstrom_from_the_semiconductors": 57, "structure_from_the_learned_potential": {"lattice_angstrom": [[4.557, 6.128, 0.0], [-7.596, 6.128, 0.0], [-3.562, 1.487, 40.36]], "species": ["Ni", "Ni", "Ni", "Ni", "Si", "Si", "Si", "Si", "Si", "Si", "Si", "Si", "Ni", "Ni", "Ni", "Hf", "Hf", "Ni", "Hf", "Hf", "O", "O", "O", "Hf", "O", "O", "O", "O", "Ga", "Ga", "Ga", "O", "O", "Ga", "O", "Ga", "Ga", "O", "Ga", "Ga", "O", "O", "O", "O", "O", "O", "O", "O", "Ga", "Ga", "Ga", "Ga", "O", "O", "O", "O", "Ga", "Ga", "Ga", "Ga", "O", "O", "O", "O", "O", "O", "O", "O", "Ga", "Ga", "Ga", "Ga", "O", "O", "O", "O", "Ga", "Ga", "Ga", "Ga", "O", "O", "O", "O", "O", "O", "O", "O", "Ga", "Ga", "Ga", "Ga", "O", "O", "O", "O", "Ga", "Ga", "Ga", "Ga", "O", "O", "O", "O", "O", "O", "O", "O", "Ga", "Ga", "Ga", "Ga", "O", "O", "O", "O", "Ga", "Ga", "Ga", "Ga", "O", "O", "O", "O", "O", "O", "O", "O", "Ga", "Ga", "Ga", "Ga", "O", "O", "O", "O", "Ga", "Ga", "Ga", "Ga", "O", "O", "O", "O", "O", "O", "O", "O", "Ga", "Ga", "Ga", "Ga", "O", "O", "O", "O", "Ga", "Ga", "Ga", "Ga", "O", "O", "O", "O", "O", "O", "O", "O", "Ga", "Ga", "Ga", "Ga", "O", "O", "O", "O", "Ga", "Ga", "Ga", "Ga", "O", "O", "O", "O", "O", "O", "O", "O", "Hf", "Hf", "Ga", "Hf", "Hf", "Hf", "Ni", "Ni", "Ni", "Si", "Ni", "Si", "Si", "Si", "Si", "Si", "Si", "Si", "Ni", "Ni", "Ni", "Ni", "Hf", "Hf", "Hf", "Hf", "Ni", "Ni", "Ni", "Ni", "Si", "Si", "Si", "Si", "Si", "Si", "Si", "Si", "Ni", "Ni", "Ni", "Ni", "Hf", "Hf", "Hf", "Hf", "Ni", "Ni", "Ni", "Ni", "Si", "Si", "Si", "Si", "Si", "Si", "Si", "Si", "Ni", "Ni", "Ni", "Ni", "Hf", "Hf", "Hf", "Hf"], "cartesian_positions_angstrom": [[-2.572, 2.396, -15.519], [-5.441, 6.995, -15.501], [-3.064, 10.119, -15.464], [-0.498, 5.533, -15.433], [-5.594, 4.82, -15.1], [1.56, 6.324, -15.049], [-0.542, 3.284, -15.025], [-3.82, 8.161, -14.589], [-3.948, 3.508, -14.188], [3.093, 4.963, -14.058], [-1.887, 6.684, -14.026], [1.106, 2.017, -13.822], [-7.059, 5.987, -13.854], [0.156, 7.527, -13.844], [-2.058, 4.485, -13.707], [-1.834, 9.282, -13.087], [-1.751, 1.709, -13.019], [-4.954, 9.303, -12.705], [-4.301, 5.887, -12.709], [0.362, 4.99, -12.679], [-1.319, 3.583, -12.025], [-5.228, 4.272, -11.668], [-3.254, 9.689, -11.554], [-3.113, 11.692, -11.558], [2.866, 6.659, -11.149], [-0.042, 5.941, -10.885], [-3.318, 6.185, -10.866], [-6.285, 6.437, -10.484], [1.56, 3.408, -10.487], [-1.597, 3.333, -10.188], [-0.143, 9.506, -10.139], [1.38, 8.491, -10.12], [-1.546, 8.288, -10.032], [-1.619, 6.408, -9.8], [-0.004, 2.533, -9.849], [-3.127, 9.178, -9.718], [1.418, 6.552, -9.675], [-4.739, 8.401, -9.657], [-4.62, 6.525, -9.446], [0.131, 0.876, -9.068], [1.622, 4.741, -8.968], [-1.647, 4.686, -8.94], [-3.068, 10.814, -8.862], [-4.661, 4.663, -8.813], [0.001, 6.709, -8.242], [-3.072, 6.722, -8.178], [3.036, 6.842, -8.196], [-6.035, 6.752, -7.913], [3.029, 4.863, -7.481], [0.026, 4.876, -7.482], [-3.05, 4.844, -7.421], [-1.54, 10.941, -7.34], [-1.545, 9.003, -7.239], [-3.069, 2.916, -7.24], [0.009, 2.945, -7.192], [-4.498, 9.094, -7.086], [-0.012, 8.017, -6.864], [-3.036, 8.004, -6.787], [-1.544, 2.012, -6.778], [1.562, 2.069, -6.707], [-3.067, 11.338, -6.28], [-4.548, 5.168, -6.27], [1.523, 5.193, -6.312], [-1.507, 5.166, -6.317], [-0.003, 7.619, -5.084], [-1.522, 1.491, -5.056], [-3.034, 7.567, -5.038], [-6.077, 7.609, -5.014], [-3.038, 10.878, -4.484], [-4.557, 4.751, -4.484], [1.519, 4.751, -4.484], [-1.519, 4.751, -4.484], [0.0, 3.757, -4.196], [-4.557, 9.885, -4.196], [-3.038, 3.757, -4.196], [-1.519, 9.885, -4.196], [0.0, 1.848, -3.866], [-4.557, 7.976, -3.866], [1.519, 7.976, -3.866], [-1.519, 7.976, -3.866], [-3.038, 12.213, -3.178], [-4.557, 6.085, -3.178], [1.519, 6.085, -3.178], [-1.519, 6.085, -3.178], [0.0, 8.141, -2.462], [-1.519, 2.013, -2.462], [-3.038, 8.141, -2.462], [-6.076, 8.141, -2.462], [0.0, 6.251, -1.775], [3.038, 6.251, -1.775], [-3.038, 6.251, -1.775], [-6.076, 6.251, -1.775], [0.0, 4.341, -1.445], [3.038, 4.341, -1.445], [-3.038, 4.341, -1.445], [-1.519, 10.469, -1.445], [0.0, 9.476, -1.156], [-1.519, 3.348, -1.156], [-3.038, 9.476, -1.156], [1.519, 3.348, -1.156], [0.0, 0.476, -0.616], [-4.557, 6.604, -0.616], [1.519, 6.604, -0.616], [-1.519, 6.604, -0.616], [0.0, 9.008, 0.616], [-1.519, 2.88, 0.616], [-3.038, 9.008, 0.616], [1.519, 2.88, 0.616], [0.0, 0.008, 1.156], [-4.557, 6.136, 1.156], [1.519, 6.136, 1.156], [-1.519, 6.136, 1.156], [0.0, 5.143, 1.445], [3.038, 5.143, 1.445], [-3.038, 5.143, 1.445], [-6.076, 5.143, 1.445], [0.0, 3.233, 1.775], [-4.557, 9.361, 1.775], [-3.038, 3.233, 1.775], [-1.519, 9.361, 1.775], [0.0, 1.343, 2.462], [-4.557, 7.471, 2.462], [1.519, 7.471, 2.462], [-1.519, 7.471, 2.462], [0.0, 9.527, 3.178], [-1.519, 3.399, 3.178], [-3.038, 9.527, 3.178], [1.519, 3.399, 3.178], [0.0, 7.636, 3.866], [-1.519, 1.509, 3.866], [-3.038, 7.636, 3.866], [-6.076, 7.636, 3.866], [0.0, 5.727, 4.196], [3.038, 5.727, 4.196], [-3.038, 5.727, 4.196], [-6.076, 5.727, 4.196], [-4.557, 4.734, 4.484], [-1.519, 4.734, 4.484], [-3.038, 10.861, 4.484], [1.519, 4.734, 4.484], [0.002, 1.874, 5.052], [-4.559, 7.99, 5.049], [1.52, 8.014, 5.063], [-1.52, 8.005, 5.045], [-4.555, 4.287, 6.295], [-1.519, 4.286, 6.294], [-3.039, 10.412, 6.28], [1.521, 4.275, 6.268], [-4.568, 7.49, 6.785], [-1.517, 7.528, 6.788], [0.004, 1.423, 6.805], [1.524, 7.561, 6.82], [0.009, 6.556, 7.165], [-3.036, 6.544, 7.187], [3.04, 6.571, 7.189], [-6.091, 6.537, 7.205], [3.037, 4.64, 7.378], [0.012, 4.632, 7.4], [-3.036, 4.639, 7.42], [-1.528, 10.735, 7.421], [-4.563, 8.849, 8.089], [-1.545, 8.843, 8.126], [0.025, 2.757, 8.14], [-3.017, 2.77, 8.201], [1.56, 4.805, 8.81], [-3.046, 10.911, 8.875], [-1.52, 4.84, 8.902], [-4.578, 4.752, 8.9], [-3.099, 8.959, 9.428], [1.54, 2.898, 9.468], [0.063, 9.058, 9.581], [-1.551, 3.006, 9.607], [0.094, 7.176, 9.854], [3.076, 7.254, 9.903], [-3.092, 7.085, 9.964], [-6.038, 7.135, 9.993], [1.616, 6.193, 10.014], [-0.004, 0.093, 10.03], [-1.483, 6.275, 10.08], [-4.56, 6.055, 10.219], [-1.569, 9.129, 10.668], [0.014, 3.32, 10.678], [-4.56, 9.26, 10.682], [-3.01, 3.291, 10.992], [1.77, 5.512, 11.732], [-3.104, 11.777, 11.819], [-4.703, 5.159, 11.855], [-1.265, 5.933, 11.911], [-1.864, 10.273, 12.201], [0.162, 4.459, 12.265], [-4.896, 8.822, 12.487], [-3.394, 3.787, 12.989], [3.144, 5.68, 13.407], [-1.357, 7.099, 13.662], [-3.358, 9.097, 14.183], [1.08, 2.95, 14.205], [1.28, 7.407, 14.274], [-1.244, 2.173, 14.311], [-1.024, 4.329, 14.505], [-3.956, 6.872, 14.54], [-1.326, 9.995, 14.705], [0.938, 5.26, 14.833], [0.511, 0.874, 15.286], [-2.485, 5.467, 15.613], [2.697, 3.954, 15.623], [0.017, 8.486, 15.697], [-2.914, 11.014, 15.87], [-2.52, 3.177, 16.046], [-5.198, 7.911, 16.046], [-0.422, 6.322, 16.153], [2.473, 6.521, 16.936], [-4.753, 5.01, 16.997], [0.242, 3.468, 16.997], [-2.488, 8.097, 16.919], [-4.626, 9.778, 17.8], [0.351, 8.238, 17.846], [-6.94, 6.71, 17.544], [-1.982, 5.169, 17.794], [-2.654, 10.703, 18.148], [-2.228, 3.002, 18.269], [-5.012, 7.622, 18.261], [0.003, 6.069, 18.317], [-1.041, 9.418, 19.111], [-0.547, 1.699, 19.069], [-3.32, 6.352, 19.114], [1.663, 4.803, 19.17], [3.653, 5.679, 19.555], [-3.594, 4.163, 19.577], [1.355, 2.662, 19.701], [-1.347, 7.249, 19.601], [1.492, 7.408, 20.462], [-5.765, 5.897, 20.444], [-0.799, 4.344, 20.477], [-3.505, 8.956, 20.468], [1.965, 4.549, 21.369], [-0.676, 9.145, 21.295], [-0.321, 1.443, 21.263], [-2.994, 6.098, 21.318], [-3.643, 11.555, 21.77], [-3.255, 3.914, 21.774], [-6.03, 8.548, 21.91], [-1.001, 6.978, 21.777], [-1.993, 10.286, 22.654], [-1.574, 2.646, 22.644], [-4.324, 7.235, 22.682], [0.627, 5.676, 22.681], [2.613, 6.605, 23.087], [-4.57, 5.061, 23.152], [0.327, 3.552, 23.43], [-2.345, 8.124, 23.13], [0.44, 8.274, 23.899], [-6.76, 6.749, 23.965], [-1.81, 5.282, 23.908], [-4.492, 9.845, 23.965]]}, "structure_relaxed_in_r2scan": {"lattice_angstrom": [[4.557, 6.128, 0.0], [-7.596, 6.128, 0.0], [-3.538, 1.412, 40.349]], "species": ["Ni", "Ni", "Ni", "Ni", "Si", "Si", "Si", "Si", "Si", "Si", "Si", "Si", "Ni", "Ni", "Ni", "Hf", "Hf", "Ni", "Hf", "Hf", "O", "O", "O", "Hf", "O", "O", "O", "O", "Ga", "Ga", "Ga", "O", "O", "Ga", "O", "Ga", "Ga", "O", "Ga", "Ga", "O", "O", "O", "O", "O", "O", "O", "O", "Ga", "Ga", "Ga", "Ga", "O", "O", "O", "O", "Ga", "Ga", "Ga", "Ga", "O", "O", "O", "O", "O", "O", "O", "O", "Ga", "Ga", "Ga", "Ga", "O", "O", "O", "O", "Ga", "Ga", "Ga", "Ga", "O", "O", "O", "O", "O", "O", "O", "O", "Ga", "Ga", "Ga", "Ga", "O", "O", "O", "O", "Ga", "Ga", "Ga", "Ga", "O", "O", "O", "O", "O", "O", "O", "O", "Ga", "Ga", "Ga", "Ga", "O", "O", "O", "O", "Ga", "Ga", "Ga", "Ga", "O", "O", "O", "O", "O", "O", "O", "O", "Ga", "Ga", "Ga", "Ga", "O", "O", "O", "O", "Ga", "Ga", "Ga", "Ga", "O", "O", "O", "O", "O", "O", "O", "O", "Ga", "Ga", "Ga", "Ga", "O", "O", "O", "O", "Ga", "Ga", "Ga", "Ga", "O", "O", "O", "O", "O", "O", "O", "O", "Ga", "Ga", "Ga", "Ga", "O", "O", "O", "O", "Ga", "Ga", "Ga", "Ga", "O", "O", "O", "O", "O", "O", "O", "O", "Hf", "Hf", "Ga", "Hf", "Hf", "Hf", "Ni", "Ni", "Ni", "Si", "Ni", "Si", "Si", "Si", "Si", "Si", "Si", "Si", "Ni", "Ni", "Ni", "Ni", "Hf", "Hf", "Hf", "Hf", "Ni", "Ni", "Ni", "Ni", "Si", "Si", "Si", "Si", "Si", "Si", "Si", "Si", "Ni", "Ni", "Ni", "Ni", "Hf", "Hf", "Hf", "Hf", "Ni", "Ni", "Ni", "Ni", "Si", "Si", "Si", "Si", "Si", "Si", "Si", "Si", "Ni", "Ni", "Ni", "Ni", "Hf", "Hf", "Hf", "Hf"], "cartesian_positions_angstrom": [[-2.598, 2.396, -15.459], [-5.457, 6.965, -15.518], [-3.115, 10.085, -15.443], [-0.519, 5.526, -15.392], [-5.632, 4.794, -15.089], [1.529, 6.325, -14.986], [-0.554, 3.264, -15.008], [-3.752, 8.054, -14.669], [-3.986, 3.501, -14.109], [3.072, 4.972, -14.005], [-1.898, 6.647, -13.941], [1.1, 1.977, -13.83], [-7.076, 5.967, -13.829], [0.139, 7.506, -13.757], [-2.067, 4.439, -13.71], [-1.858, 9.27, -13.111], [-1.706, 1.683, -12.99], [-4.908, 9.22, -12.749], [-4.383, 5.896, -12.758], [0.387, 4.829, -12.734], [-1.289, 3.557, -11.977], [-5.368, 4.325, -11.583], [-3.257, 9.59, -11.553], [-3.025, 11.602, -11.54], [2.978, 6.645, -11.017], [-0.007, 5.937, -10.914], [-3.354, 6.188, -10.858], [-6.281, 6.498, -10.468], [1.553, 3.387, -10.491], [-1.597, 3.333, -10.156], [-0.155, 9.499, -10.149], [1.379, 8.5, -10.087], [-1.528, 8.25, -9.925], [-1.631, 6.368, -10.012], [-0.007, 2.582, -9.727], [-3.116, 9.146, -9.733], [1.419, 6.54, -9.716], [-4.742, 8.419, -9.609], [-4.636, 6.538, -9.435], [0.084, 0.86, -9.116], [1.616, 4.756, -8.92], [-1.651, 4.749, -8.948], [-3.047, 10.778, -8.839], [-4.667, 4.658, -8.791], [0.081, 6.722, -8.196], [-3.152, 6.728, -8.11], [3.072, 6.827, -8.115], [-6.094, 6.754, -7.899], [3.025, 4.875, -7.48], [0.042, 4.92, -7.486], [-3.051, 4.886, -7.434], [-1.546, 10.945, -7.358], [-1.54, 9.009, -7.144], [-3.053, 2.957, -7.172], [0.004, 3.008, -7.078], [-4.515, 9.115, -7.003], [0.007, 8.029, -6.872], [-3.05, 8.015, -6.779], [-1.531, 2.026, -6.774], [1.545, 2.064, -6.724], [-3.063, 11.33, -6.253], [-4.563, 5.17, -6.247], [1.534, 5.212, -6.268], [-1.509, 5.201, -6.291], [0.003, 7.644, -5.057], [-1.52, 1.511, -5.026], [-3.038, 7.588, -5.007], [-6.079, 7.627, -4.995], [-3.038, 10.878, -4.484], [-4.557, 4.751, -4.484], [1.519, 4.751, -4.484], [-1.519, 4.751, -4.484], [0.0, 3.757, -4.196], [-4.557, 9.885, -4.196], [-3.038, 3.757, -4.196], [-1.519, 9.885, -4.196], [0.0, 1.848, -3.866], [-4.557, 7.976, -3.866], [1.519, 7.976, -3.866], [-1.519, 7.976, -3.866], [-3.038, 12.213, -3.178], [-4.557, 6.085, -3.178], [1.519, 6.085, -3.178], [-1.519, 6.085, -3.178], [0.0, 8.141, -2.462], [-1.519, 2.013, -2.462], [-3.038, 8.141, -2.462], [-6.076, 8.141, -2.462], [0.0, 6.251, -1.775], [3.038, 6.251, -1.775], [-3.038, 6.251, -1.775], [-6.076, 6.251, -1.775], [0.0, 4.341, -1.445], [3.038, 4.341, -1.445], [-3.038, 4.341, -1.445], [-1.519, 10.469, -1.445], [0.0, 9.476, -1.156], [-1.519, 3.348, -1.156], [-3.038, 9.476, -1.156], [1.519, 3.348, -1.156], [0.0, 0.476, -0.616], [-4.557, 6.604, -0.616], [1.519, 6.604, -0.616], [-1.519, 6.604, -0.616], [0.0, 9.008, 0.616], [-1.519, 2.88, 0.616], [-3.038, 9.008, 0.616], [1.519, 2.88, 0.616], [0.0, 0.008, 1.156], [-4.557, 6.136, 1.156], [1.519, 6.136, 1.156], [-1.519, 6.136, 1.156], [0.0, 5.143, 1.445], [3.038, 5.143, 1.445], [-3.038, 5.143, 1.445], [-6.076, 5.143, 1.445], [0.0, 3.233, 1.775], [-4.557, 9.361, 1.775], [-3.038, 3.233, 1.775], [-1.519, 9.361, 1.775], [0.0, 1.343, 2.462], [-4.557, 7.471, 2.462], [1.519, 7.471, 2.462], [-1.519, 7.471, 2.462], [0.0, 9.527, 3.178], [-1.519, 3.399, 3.178], [-3.038, 9.527, 3.178], [1.519, 3.399, 3.178], [0.0, 7.636, 3.866], [-1.519, 1.509, 3.866], [-3.038, 7.636, 3.866], [-6.076, 7.636, 3.866], [0.0, 5.727, 4.196], [3.038, 5.727, 4.196], [-3.038, 5.727, 4.196], [-6.076, 5.727, 4.196], [-4.557, 4.734, 4.484], [-1.519, 4.734, 4.484], [-3.038, 10.861, 4.484], [1.519, 4.734, 4.484], [0.002, 1.86, 5.024], [-4.558, 7.978, 5.022], [1.518, 7.995, 5.037], [-1.522, 7.984, 5.021], [-4.556, 4.265, 6.264], [-1.522, 4.273, 6.266], [-3.042, 10.41, 6.254], [1.521, 4.274, 6.245], [-4.569, 7.49, 6.785], [-1.524, 7.52, 6.793], [0.004, 1.417, 6.804], [1.517, 7.563, 6.826], [0.006, 6.545, 7.103], [-3.042, 6.517, 7.106], [3.036, 6.56, 7.106], [-6.09, 6.515, 7.112], [3.037, 4.634, 7.391], [0.008, 4.618, 7.412], [-3.043, 4.618, 7.43], [-1.526, 10.718, 7.432], [-4.563, 8.85, 8.055], [-1.579, 8.84, 8.091], [0.044, 2.75, 8.101], [-3.027, 2.762, 8.17], [1.549, 4.821, 8.776], [-3.057, 10.928, 8.831], [-1.508, 4.836, 8.846], [-4.591, 4.762, 8.854], [-3.094, 8.954, 9.43], [1.529, 2.896, 9.472], [0.085, 9.08, 9.655], [-1.576, 3.013, 9.651], [0.065, 7.172, 9.853], [3.063, 7.246, 9.841], [-3.084, 7.066, 9.902], [-6.05, 7.117, 9.901], [1.597, 6.195, 10.026], [-0.019, 0.089, 10.041], [-1.492, 6.23, 10.094], [-4.57, 6.064, 10.207], [-1.579, 9.181, 10.643], [0.017, 3.325, 10.644], [-4.561, 9.236, 10.636], [-3.02, 3.363, 10.892], [1.8, 5.458, 11.689], [-3.073, 11.792, 11.809], [-4.712, 5.165, 11.815], [-1.358, 5.791, 11.893], [-1.876, 10.272, 12.241], [0.2, 4.416, 12.3], [-4.86, 8.845, 12.497], [-3.362, 4.004, 13.081], [3.158, 5.681, 13.412], [-1.374, 6.983, 13.673], [-3.304, 9.044, 14.151], [1.103, 2.981, 14.203], [1.267, 7.528, 13.875], [-1.235, 2.197, 14.3], [-0.983, 4.342, 14.56], [-3.929, 6.787, 14.522], [-1.254, 9.826, 14.717], [0.962, 5.368, 14.808], [0.491, 0.876, 15.267], [-2.454, 5.444, 15.666], [2.735, 3.942, 15.601], [0.17, 8.297, 15.619], [-2.814, 10.974, 15.804], [-2.467, 3.155, 16.092], [-5.171, 7.866, 16.014], [-0.41, 6.228, 16.25], [2.507, 6.472, 16.95], [-4.729, 4.947, 16.99], [0.276, 3.433, 16.998], [-2.446, 8.067, 16.839], [-4.636, 9.732, 17.795], [0.382, 8.186, 17.811], [-6.926, 6.684, 17.514], [-1.97, 5.118, 17.839], [-2.651, 10.662, 18.087], [-2.201, 2.946, 18.295], [-4.983, 7.571, 18.224], [0.04, 6.014, 18.37], [-1.034, 9.363, 19.084], [-0.527, 1.628, 19.089], [-3.304, 6.308, 19.131], [1.694, 4.733, 19.208], [3.698, 5.604, 19.554], [-3.584, 4.111, 19.569], [1.391, 2.579, 19.706], [-1.324, 7.2, 19.607], [1.504, 7.344, 20.466], [-5.748, 5.831, 20.458], [-0.788, 4.277, 20.492], [-3.482, 8.893, 20.455], [1.981, 4.485, 21.414], [-0.685, 9.105, 21.274], [-0.302, 1.389, 21.288], [-2.99, 6.031, 21.323], [-3.613, 11.481, 21.772], [-3.265, 3.848, 21.771], [-5.972, 8.459, 21.902], [-0.999, 6.934, 21.787], [-1.991, 10.196, 22.69], [-1.603, 2.561, 22.647], [-4.299, 7.134, 22.714], [0.617, 5.605, 22.695], [2.619, 6.509, 23.074], [-4.57, 4.964, 23.172], [0.335, 3.45, 23.372], [-2.328, 8.035, 23.191], [0.45, 8.179, 23.962], [-6.745, 6.684, 24.014], [-1.814, 5.187, 23.901], [-4.489, 9.746, 23.997]]}}, {"contact_face": "(103)", "contact_strains_percent": [3.5, -1.7], "area_angstrom2": 55.9, "formula": "Ga48Hf12Ni22O75Si23", "electron_barrier_eV": 0.13, "hole_barrier_eV": 4.06, "interface_energy_J_per_m2": 0.59, "rough_electron_barriers_at_the_semiconductors_upper_and_lower_faces_from_the_field_in_its_middle_eV": [-0.33, 0.59], "k_mesh": [4, 4, 1], "largest_force_eV_per_angstrom": 0.108, "relaxation_settled": true, "thickest_mixed_layer_angstrom": 0.0, "contact_atoms": 57, "contact_atoms_over_3.6_angstrom_from_the_semiconductors": 37, "structure_from_the_learned_potential": {"lattice_angstrom": [[4.557, 6.128, 0.0], [-4.557, 6.128, 0.0], [-2.204, 1.439, 37.395]], "species": ["Hf", "Hf", "Si", "Si", "Ni", "Ni", "Ni", "Ni", "Si", "Hf", "Hf", "Si", "Ni", "Si", "O", "O", "O", "Ga", "O", "Ga", "Ga", "O", "O", "Ga", "Ga", "Ga", "O", "O", "O", "O", "O", "O", "Ga", "Ga", "Ga", "O", "O", "O", "Ga", "Ga", "Ga", "O", "O", "O", "O", "O", "O", "Ga", "Ga", "Ga", "O", "O", "O", "Ga", "Ga", "Ga", "O", "O", "O", "O", "O", "O", "Ga", "Ga", "Ga", "O", "O", "O", "Ga", "Ga", "Ga", "O", "O", "O", "O", "O", "O", "Ga", "Ga", "Ga", "O", "O", "O", "Ga", "Ga", "Ga", "O", "O", "O", "O", "O", "O", "Ga", "Ga", "Ga", "O", "O", "O", "Ga", "Ga", "Ga", "O", "O", "O", "O", "O", "O", "Ga", "Ga", "Ga", "O", "O", "O", "Ga", "Ga", "Ga", "O", "O", "O", "O", "O", "O", "Ga", "Ga", "Ga", "O", "O", "O", "Ga", "Ga", "Ga", "O", "O", "O", "O", "O", "O", "Si", "Si", "Hf", "Hf", "Si", "Si", "Ni", "Ni", "Ni", "Ni", "Ni", "Si", "Si", "Hf", "Si", "Si", "Hf", "Ni", "Ni", "Ni", "Ni", "Si", "Si", "Hf", "Hf", "Si", "Si", "Ni", "Ni", "Ni", "Ni", "Si", "Si", "Hf", "Hf", "Si", "Si", "Ni", "Ni", "Ni", "Ni", "Si", "Si"], "cartesian_positions_angstrom": [[0.921, 3.419, -14.854], [-1.426, 6.549, -14.693], [-0.82, 9.426, -14.474], [1.366, 6.35, -14.24], [0.876, 10.912, -14.102], [3.104, 7.802, -13.99], [0.78, 1.067, -12.997], [-1.54, 4.031, -12.769], [-1.928, 8.438, -12.699], [0.858, 8.362, -12.419], [3.092, 5.145, -12.414], [0.021, 5.574, -12.357], [0.81, 3.532, -12.289], [-3.213, 5.185, -11.954], [0.075, 6.555, -10.963], [3.032, 6.148, -10.682], [-3.058, 6.214, -10.631], [-1.401, 3.425, -10.466], [1.535, 8.464, -10.206], [-0.074, 9.622, -10.163], [1.533, 3.334, -10.141], [-0.029, 2.323, -9.796], [-1.498, 8.482, -9.681], [1.55, 6.604, -9.483], [-1.522, 6.604, -9.43], [-0.036, 0.475, -9.419], [-1.444, 4.699, -8.983], [1.511, 4.704, -8.834], [-0.003, 10.837, -8.765], [0.034, 6.761, -8.18], [3.01, 6.76, -8.11], [-3.028, 6.732, -8.09], [0.008, 4.811, -7.464], [-3.046, 4.841, -7.406], [3.023, 4.846, -7.37], [1.518, 9.05, -7.238], [0.015, 2.924, -7.118], [-1.518, 9.072, -7.062], [0.006, 8.08, -6.808], [3.038, 8.106, -6.796], [-3.03, 8.074, -6.768], [-1.51, 5.17, -6.308], [0.001, 11.35, -6.258], [1.498, 5.221, -6.272], [3.032, 7.621, -5.046], [0.007, 7.606, -5.052], [-3.037, 7.582, -5.023], [-1.519, 4.751, -4.484], [0.0, 10.878, -4.484], [1.519, 4.751, -4.484], [-1.519, 9.885, -4.196], [0.0, 3.757, -4.196], [1.519, 9.885, -4.196], [-1.519, 7.976, -3.866], [0.0, 1.848, -3.866], [1.519, 7.976, -3.866], [-1.519, 6.085, -3.178], [0.0, 12.213, -3.178], [1.519, 6.085, -3.178], [3.038, 8.141, -2.462], [0.0, 8.141, -2.462], [-3.038, 8.141, -2.462], [3.038, 6.251, -1.775], [0.0, 6.251, -1.775], [-3.038, 6.251, -1.775], [3.038, 4.341, -1.445], [0.0, 4.341, -1.445], [-3.038, 4.341, -1.445], [-1.519, 3.348, -1.156], [0.0, 9.476, -1.156], [1.519, 3.348, -1.156], [-1.519, 6.604, -0.616], [0.0, 0.476, -0.616], [1.519, 6.604, -0.616], [-1.519, 2.88, 0.616], [0.0, 9.008, 0.616], [1.519, 2.88, 0.616], [-1.519, 6.136, 1.156], [0.0, 0.008, 1.156], [1.519, 6.136, 1.156], [3.038, 5.143, 1.445], [0.0, 5.143, 1.445], [-3.038, 5.143, 1.445], [-1.519, 9.361, 1.775], [0.0, 3.233, 1.775], [1.519, 9.361, 1.775], [-1.519, 7.471, 2.462], [0.0, 1.343, 2.462], [1.519, 7.471, 2.462], [-1.519, 3.399, 3.178], [0.0, 9.527, 3.178], [1.519, 3.399, 3.178], [3.038, 7.636, 3.866], [0.0, 7.636, 3.866], [-3.038, 7.636, 3.866], [3.038, 5.727, 4.196], [0.0, 5.727, 4.196], [-3.038, 5.727, 4.196], [-1.519, 4.734, 4.484], [0.0, 10.861, 4.484], [1.519, 4.734, 4.484], [-1.521, 8.002, 5.047], [-0.001, 1.867, 5.071], [1.521, 8.015, 5.048], [-1.512, 4.288, 6.291], [0.002, 10.405, 6.277], [1.512, 4.249, 6.27], [-1.515, 7.525, 6.792], [1.524, 7.55, 6.799], [-0.006, 1.407, 6.829], [0.012, 6.544, 7.139], [3.027, 6.543, 7.177], [-3.038, 6.555, 7.2], [3.029, 4.609, 7.383], [-3.038, 4.641, 7.4], [0.008, 4.63, 7.41], [1.543, 8.904, 8.124], [-1.516, 8.845, 8.133], [0.0, 2.734, 8.204], [1.518, 4.741, 8.823], [-0.02, 10.928, 8.84], [-1.481, 4.827, 8.904], [-0.004, 9.054, 9.459], [-1.52, 2.947, 9.545], [1.498, 2.906, 9.576], [0.119, 7.173, 9.798], [3.065, 7.183, 9.905], [-3.046, 7.142, 9.993], [1.596, 6.122, 10.023], [-1.446, 6.261, 10.064], [-0.003, 12.264, 10.102], [1.496, 9.464, 10.687], [-1.51, 9.286, 10.72], [-0.092, 3.192, 10.902], [1.668, 5.28, 11.666], [-0.204, 11.652, 11.855], [-1.105, 6.192, 11.892], [1.279, 9.189, 12.345], [-0.241, 3.067, 12.598], [-1.515, 9.966, 12.607], [0.721, 6.33, 13.088], [-0.174, 0.448, 13.185], [-2.067, 6.346, 13.264], [2.608, 7.892, 13.579], [1.304, 1.985, 13.745], [-1.885, 4.181, 13.864], [1.118, 4.31, 14.683], [-1.053, 7.587, 14.879], [0.821, 9.052, 14.874], [2.943, 5.8, 14.905], [-3.398, 5.712, 15.638], [-0.61, 5.466, 15.578], [-2.808, 8.568, 15.905], [-0.993, 2.59, 15.788], [1.196, 6.941, 15.84], [-1.007, 9.94, 15.914], [1.165, 9.285, 17.212], [3.392, 6.164, 17.146], [-1.656, 4.615, 17.546], [0.588, 1.458, 17.645], [1.128, 4.41, 17.847], [-1.128, 7.435, 17.855], [1.661, 7.263, 18.084], [-0.613, 10.318, 18.121], [-1.2, 2.558, 18.504], [-3.456, 5.582, 18.496], [-1.201, 4.976, 19.698], [1.076, 1.877, 19.75], [0.525, 6.392, 19.913], [-1.742, 9.401, 19.903], [3.322, 6.177, 20.245], [1.042, 9.248, 20.238], [-0.687, 2.946, 20.621], [-2.987, 6.001, 20.642], [1.066, 4.366, 20.777], [-1.241, 7.411, 20.924], [0.941, 6.771, 22.106], [-1.264, 9.784, 22.071], [2.632, 8.186, 22.332], [0.426, 11.214, 22.421]]}, "structure_relaxed_in_r2scan": {"lattice_angstrom": [[4.557, 6.128, 0.0], [-4.557, 6.128, 0.0], [-2.144, 1.355, 37.406]], "species": ["Hf", "Hf", "Si", "Si", "Ni", "Ni", "Ni", "Ni", "Si", "Hf", "Hf", "Si", "Ni", "Si", "O", "O", "O", "Ga", "O", "Ga", "Ga", "O", "O", "Ga", "Ga", "Ga", "O", "O", "O", "O", "O", "O", "Ga", "Ga", "Ga", "O", "O", "O", "Ga", "Ga", "Ga", "O", "O", "O", "O", "O", "O", "Ga", "Ga", "Ga", "O", "O", "O", "Ga", "Ga", "Ga", "O", "O", "O", "O", "O", "O", "Ga", "Ga", "Ga", "O", "O", "O", "Ga", "Ga", "Ga", "O", "O", "O", "O", "O", "O", "Ga", "Ga", "Ga", "O", "O", "O", "Ga", "Ga", "Ga", "O", "O", "O", "O", "O", "O", "Ga", "Ga", "Ga", "O", "O", "O", "Ga", "Ga", "Ga", "O", "O", "O", "O", "O", "O", "Ga", "Ga", "Ga", "O", "O", "O", "Ga", "Ga", "Ga", "O", "O", "O", "O", "O", "O", "Ga", "Ga", "Ga", "O", "O", "O", "Ga", "Ga", "Ga", "O", "O", "O", "O", "O", "O", "Si", "Si", "Hf", "Hf", "Si", "Si", "Ni", "Ni", "Ni", "Ni", "Ni", "Si", "Si", "Hf", "Si", "Si", "Hf", "Ni", "Ni", "Ni", "Ni", "Si", "Si", "Hf", "Hf", "Si", "Si", "Ni", "Ni", "Ni", "Ni", "Si", "Si", "Hf", "Hf", "Si", "Si", "Ni", "Ni", "Ni", "Ni", "Si", "Si"], "cartesian_positions_angstrom": [[0.867, 3.489, -14.881], [-1.461, 6.564, -14.687], [-0.87, 9.463, -14.496], [1.35, 6.425, -14.223], [0.805, 10.962, -14.047], [3.102, 7.88, -14.042], [0.715, 1.183, -13.066], [-1.524, 4.077, -12.779], [-1.967, 8.466, -12.706], [0.838, 8.507, -12.461], [3.067, 5.138, -12.392], [0.054, 5.62, -12.337], [0.786, 3.542, -12.255], [-2.988, 5.514, -12.087], [0.031, 6.455, -10.84], [3.053, 6.149, -10.654], [-3.022, 6.144, -10.552], [-1.412, 3.393, -10.479], [1.51, 8.471, -10.213], [-0.137, 9.622, -10.194], [1.519, 3.307, -10.123], [-0.043, 2.311, -9.743], [-1.524, 8.46, -9.621], [1.55, 6.603, -9.504], [-1.486, 6.582, -9.427], [-0.03, 0.46, -9.42], [-1.45, 4.669, -8.911], [1.517, 4.694, -8.802], [-0.013, 10.817, -8.747], [0.045, 6.753, -8.141], [3.006, 6.754, -8.092], [-3.029, 6.717, -8.061], [0.01, 4.808, -7.466], [-3.031, 4.834, -7.432], [3.025, 4.844, -7.385], [1.522, 9.052, -7.172], [0.021, 2.927, -7.048], [-1.518, 9.075, -6.998], [0.005, 8.078, -6.808], [3.045, 8.095, -6.799], [-3.026, 8.06, -6.772], [-1.506, 5.172, -6.282], [0.006, 11.343, -6.246], [1.504, 5.219, -6.251], [3.034, 7.63, -5.024], [0.007, 7.619, -5.028], [-3.036, 7.594, -5.001], [-1.519, 4.751, -4.484], [0.0, 10.878, -4.484], [1.519, 4.751, -4.484], [-1.519, 9.885, -4.196], [0.0, 3.757, -4.196], [1.519, 9.885, -4.196], [-1.519, 7.976, -3.866], [0.0, 1.848, -3.866], [1.519, 7.976, -3.866], [-1.519, 6.085, -3.178], [0.0, 12.213, -3.178], [1.519, 6.085, -3.178], [3.038, 8.141, -2.462], [0.0, 8.141, -2.462], [-3.038, 8.141, -2.462], [3.038, 6.251, -1.775], [0.0, 6.251, -1.775], [-3.038, 6.251, -1.775], [3.038, 4.341, -1.445], [0.0, 4.341, -1.445], [-3.038, 4.341, -1.445], [-1.519, 3.348, -1.156], [0.0, 9.476, -1.156], [1.519, 3.348, -1.156], [-1.519, 6.604, -0.616], [0.0, 0.476, -0.616], [1.519, 6.604, -0.616], [-1.519, 2.88, 0.616], [0.0, 9.008, 0.616], [1.519, 2.88, 0.616], [-1.519, 6.136, 1.156], [0.0, 0.008, 1.156], [1.519, 6.136, 1.156], [3.038, 5.143, 1.445], [0.0, 5.143, 1.445], [-3.038, 5.143, 1.445], [-1.519, 9.361, 1.775], [0.0, 3.233, 1.775], [1.519, 9.361, 1.775], [-1.519, 7.471, 2.462], [0.0, 1.343, 2.462], [1.519, 7.471, 2.462], [-1.519, 3.399, 3.178], [0.0, 9.527, 3.178], [1.519, 3.399, 3.178], [3.038, 7.636, 3.866], [0.0, 7.636, 3.866], [-3.038, 7.636, 3.866], [3.038, 5.727, 4.196], [0.0, 5.727, 4.196], [-3.038, 5.727, 4.196], [-1.519, 4.734, 4.484], [0.0, 10.861, 4.484], [1.519, 4.734, 4.484], [-1.52, 7.993, 5.024], [-0.0, 1.857, 5.046], [1.521, 8.0, 5.027], [-1.51, 4.286, 6.268], [0.004, 10.407, 6.259], [1.518, 4.253, 6.255], [-1.511, 7.536, 6.794], [1.524, 7.55, 6.804], [-0.005, 1.416, 6.83], [0.011, 6.535, 7.065], [3.032, 6.536, 7.105], [-3.036, 6.553, 7.126], [3.033, 4.607, 7.402], [-3.034, 4.642, 7.406], [0.012, 4.626, 7.418], [1.547, 8.91, 8.096], [-1.503, 8.858, 8.108], [-0.001, 2.747, 8.168], [1.522, 4.754, 8.814], [-0.013, 10.94, 8.817], [-1.487, 4.837, 8.856], [-0.01, 9.061, 9.478], [-1.523, 2.944, 9.535], [1.49, 2.932, 9.632], [0.122, 7.17, 9.714], [3.062, 7.172, 9.82], [-3.045, 7.146, 9.904], [1.59, 6.132, 10.059], [-1.443, 6.27, 10.042], [-0.002, 12.279, 10.104], [1.501, 9.47, 10.657], [-1.497, 9.288, 10.712], [-0.092, 3.193, 10.847], [1.645, 5.259, 11.664], [-0.22, 11.677, 11.835], [-1.089, 6.231, 11.835], [1.326, 9.221, 12.343], [-0.252, 3.081, 12.583], [-1.496, 9.974, 12.64], [0.691, 6.297, 13.121], [-0.168, 0.472, 13.176], [-2.075, 6.354, 13.214], [2.594, 7.857, 13.565], [1.314, 1.999, 13.697], [-1.88, 4.188, 13.812], [1.098, 4.298, 14.695], [-1.067, 7.582, 14.852], [0.796, 9.016, 14.874], [2.92, 5.786, 14.879], [-3.426, 5.653, 15.606], [-0.64, 5.44, 15.607], [-2.832, 8.549, 15.864], [-1.034, 2.56, 15.772], [1.159, 6.91, 15.849], [-1.044, 9.92, 15.94], [1.13, 9.26, 17.185], [3.352, 6.142, 17.111], [-1.69, 4.566, 17.559], [0.578, 1.423, 17.623], [1.119, 4.377, 17.836], [-1.143, 7.406, 17.829], [1.652, 7.257, 18.082], [-0.618, 10.319, 18.121], [-1.194, 2.529, 18.495], [-3.456, 5.567, 18.51], [-1.21, 4.965, 19.71], [1.085, 1.854, 19.733], [0.52, 6.375, 19.923], [-1.729, 9.364, 19.902], [3.324, 6.17, 20.238], [1.047, 9.212, 20.248], [-0.656, 2.93, 20.602], [-2.997, 5.996, 20.657], [1.09, 4.36, 20.748], [-1.234, 7.374, 20.948], [0.948, 6.736, 22.114], [-1.25, 9.728, 22.06], [2.662, 8.127, 22.285], [0.41, 11.186, 22.423]]}}, {"contact_face": "(103)", "contact_strains_percent": [3.5, -1.7], "area_angstrom2": 55.9, "formula": "Ga48Hf12Ni23O73Si23", "electron_barrier_eV": 0.39, "hole_barrier_eV": 3.79, "interface_energy_J_per_m2": 1.05, "k_mesh": [4, 4, 1], "largest_force_eV_per_angstrom": 0.031, "relaxation_settled": true, "thickest_mixed_layer_angstrom": 0.0, "contact_atoms": 58, "contact_atoms_over_3.6_angstrom_from_the_semiconductors": 39, "structure_from_the_learned_potential": {"lattice_angstrom": [[4.557, 6.128, 0.0], [-4.557, 6.128, 0.0], [2.837, -0.194, 37.209]], "species": ["Hf", "Hf", "Si", "Si", "Ni", "Ni", "Ni", "Ni", "Si", "Hf", "Hf", "Ni", "Si", "Si", "Si", "O", "O", "O", "O", "Ga", "Ga", "Ga", "O", "O", "O", "Ga", "Ga", "Ga", "O", "O", "O", "O", "O", "O", "Ga", "Ga", "Ga", "O", "O", "O", "Ga", "Ga", "Ga", "O", "O", "O", "O", "O", "O", "Ga", "Ga", "Ga", "O", "O", "O", "Ga", "Ga", "Ga", "O", "O", "O", "O", "O", "O", "Ga", "Ga", "Ga", "O", "O", "O", "Ga", "Ga", "Ga", "O", "O", "O", "O", "O", "O", "Ga", "Ga", "Ga", "O", "O", "O", "Ga", "Ga", "Ga", "O", "O", "O", "O", "O", "O", "Ga", "Ga", "Ga", "O", "O", "O", "Ga", "Ga", "Ga", "O", "O", "O", "O", "O", "O", "Ga", "Ga", "Ga", "O", "O", "O", "Ga", "Ga", "Ga", "O", "O", "O", "O", "O", "O", "Ga", "Ga", "Ga", "O", "O", "Ga", "O", "Ga", "Ga", "O", "O", "O", "Si", "Si", "Hf", "Hf", "Ni", "Si", "Ni", "Ni", "Ni", "Ni", "Si", "Si", "Ni", "Hf", "Si", "Si", "Hf", "Ni", "Ni", "Ni", "Ni", "Si", "Si", "Hf", "Hf", "Si", "Si", "Ni", "Ni", "Ni", "Ni", "Si", "Si", "Hf", "Hf", "Si", "Si", "Ni", "Ni", "Ni", "Ni", "Si", "Si"], "cartesian_positions_angstrom": [[-0.427, 8.599, -15.245], [1.838, 5.549, -15.115], [1.252, 2.634, -14.795], [-0.899, 5.776, -14.748], [-2.71, 4.282, -14.548], [-0.427, 1.168, -14.179], [1.751, 7.877, -13.379], [-0.348, 11.001, -13.363], [2.336, 3.731, -12.993], [-0.522, 3.681, -13.011], [-2.724, 6.614, -12.781], [-0.465, 8.644, -12.643], [0.112, 6.518, -12.442], [3.052, 6.458, -12.364], [1.422, 9.884, -12.327], [1.184, 3.777, -11.732], [-3.001, 6.5, -10.813], [0.077, 6.244, -10.734], [3.036, 6.287, -10.719], [0.022, 9.479, -10.256], [-1.649, 3.397, -10.242], [1.453, 3.271, -9.941], [-0.126, 2.354, -9.854], [-1.508, 8.512, -9.828], [1.495, 8.463, -9.674], [-1.497, 6.598, -9.502], [0.012, 0.464, -9.485], [1.521, 6.601, -9.434], [0.021, 10.839, -8.928], [-1.545, 4.724, -8.891], [1.513, 4.712, -8.813], [-3.042, 6.776, -8.149], [-0.022, 6.736, -8.109], [3.05, 6.722, -8.107], [-3.038, 4.84, -7.446], [3.042, 4.853, -7.391], [-0.011, 4.861, -7.384], [0.006, 2.944, -7.145], [-1.524, 9.072, -7.133], [1.521, 9.079, -7.078], [3.041, 8.085, -6.8], [-0.0, 8.092, -6.794], [-3.039, 8.078, -6.782], [-1.534, 5.213, -6.281], [0.011, 11.332, -6.288], [1.517, 5.221, -6.264], [3.044, 7.603, -5.043], [-0.005, 7.603, -5.041], [-3.039, 7.599, -5.036], [-1.519, 4.751, -4.484], [0.0, 10.878, -4.484], [1.519, 4.751, -4.484], [-1.519, 9.885, -4.196], [0.0, 3.757, -4.196], [1.519, 9.885, -4.196], [-1.519, 7.976, -3.866], [0.0, 1.848, -3.866], [1.519, 7.976, -3.866], [-1.519, 6.085, -3.178], [0.0, 12.213, -3.178], [1.519, 6.085, -3.178], [3.038, 8.141, -2.462], [0.0, 8.141, -2.462], [-3.038, 8.141, -2.462], [3.038, 6.251, -1.775], [0.0, 6.251, -1.775], [-3.038, 6.251, -1.775], [3.038, 4.341, -1.445], [0.0, 4.341, -1.445], [-3.038, 4.341, -1.445], [-1.519, 3.348, -1.156], [0.0, 9.476, -1.156], [1.519, 3.348, -1.156], [-1.519, 6.604, -0.616], [0.0, 0.476, -0.616], [1.519, 6.604, -0.616], [-1.519, 2.88, 0.616], [0.0, 9.008, 0.616], [1.519, 2.88, 0.616], [-1.519, 6.136, 1.156], [0.0, 0.008, 1.156], [1.519, 6.136, 1.156], [3.038, 5.143, 1.445], [0.0, 5.143, 1.445], [-3.038, 5.143, 1.445], [-1.519, 9.361, 1.775], [0.0, 3.233, 1.775], [1.519, 9.361, 1.775], [-1.519, 7.471, 2.462], [0.0, 1.343, 2.462], [1.519, 7.471, 2.462], [-1.519, 3.399, 3.178], [0.0, 9.527, 3.178], [1.519, 3.399, 3.178], [3.038, 7.636, 3.866], [0.0, 7.636, 3.866], [-3.038, 7.636, 3.866], [3.038, 5.727, 4.196], [0.0, 5.727, 4.196], [-3.038, 5.727, 4.196], [-1.519, 4.734, 4.484], [0.0, 10.861, 4.484], [1.519, 4.734, 4.484], [-1.511, 8.0, 5.042], [-0.0, 1.891, 5.018], [1.511, 8.014, 5.039], [-1.537, 4.318, 6.296], [0.014, 10.431, 6.297], [1.527, 4.279, 6.266], [-0.002, 1.39, 6.758], [-1.506, 7.506, 6.787], [1.512, 7.532, 6.787], [3.032, 6.557, 7.088], [-3.039, 6.575, 7.143], [0.01, 6.564, 7.227], [3.05, 4.665, 7.409], [-0.0, 4.64, 7.408], [-3.045, 4.693, 7.483], [0.004, 2.731, 8.048], [-1.478, 8.837, 8.118], [1.489, 8.85, 8.137], [1.537, 4.762, 8.777], [-1.529, 4.798, 8.901], [0.012, 10.95, 8.919], [-1.547, 2.838, 9.38], [1.541, 2.81, 9.378], [-0.03, 9.046, 9.475], [3.106, 7.097, 9.782], [-2.974, 7.106, 9.912], [1.693, 5.949, 10.19], [0.086, 7.144, 10.275], [-4.492, 6.125, 10.395], [-1.54, 6.01, 10.403], [-0.021, 3.197, 10.493], [-1.556, 9.407, 10.671], [1.449, 9.326, 10.706], [0.03, 4.093, 11.872], [1.3, 9.968, 12.239], [0.511, 6.928, 12.449], [2.774, 4.089, 12.465], [-1.509, 5.387, 12.752], [3.199, 6.933, 12.785], [-4.036, 5.81, 12.882], [0.779, 2.28, 13.039], [-1.587, 2.944, 13.396], [0.003, 8.99, 13.991], [-1.974, 7.404, 13.982], [0.285, 4.319, 14.305], [2.073, 5.803, 14.487], [-2.416, 4.676, 15.128], [-0.59, 10.942, 15.068], [1.678, 7.915, 15.081], [-0.082, 1.487, 15.209], [2.188, 3.316, 15.202], [-0.212, 6.475, 15.19], [-2.306, 7.153, 16.482], [-0.041, 4.09, 16.585], [-4.075, 5.674, 17.008], [-1.793, 2.65, 17.001], [2.236, 5.908, 17.261], [-0.038, 8.925, 17.215], [1.721, 3.007, 17.447], [-0.573, 6.096, 17.466], [0.026, 1.601, 17.905], [-2.266, 4.674, 17.904], [0.017, 11.421, 19.127], [2.302, 8.361, 19.126], [2.841, 3.895, 19.267], [0.554, 6.972, 19.298], [0.045, 4.091, 19.65], [-2.228, 7.142, 19.63], [-0.464, 1.176, 20.024], [-2.781, 4.256, 20.025], [2.324, 5.913, 20.23], [0.025, 8.967, 20.264], [2.344, 3.564, 21.43], [0.131, 6.588, 21.487], [0.733, 2.064, 21.779], [-1.617, 5.22, 21.742]]}, "structure_relaxed_in_r2scan": {"lattice_angstrom": [[4.557, 6.128, 0.0], [-4.557, 6.128, 0.0], [2.901, -0.171, 37.186]], "species": ["Hf", "Hf", "Si", "Si", "Ni", "Ni", "Ni", "Ni", "Si", "Hf", "Hf", "Ni", "Si", "Si", "Si", "O", "O", "O", "O", "Ga", "Ga", "Ga", "O", "O", "O", "Ga", "Ga", "Ga", "O", "O", "O", "O", "O", "O", "Ga", "Ga", "Ga", "O", "O", "O", "Ga", "Ga", "Ga", "O", "O", "O", "O", "O", "O", "Ga", "Ga", "Ga", "O", "O", "O", "Ga", "Ga", "Ga", "O", "O", "O", "O", "O", "O", "Ga", "Ga", "Ga", "O", "O", "O", "Ga", "Ga", "Ga", "O", "O", "O", "O", "O", "O", "Ga", "Ga", "Ga", "O", "O", "O", "Ga", "Ga", "Ga", "O", "O", "O", "O", "O", "O", "Ga", "Ga", "Ga", "O", "O", "O", "Ga", "Ga", "Ga", "O", "O", "O", "O", "O", "O", "Ga", "Ga", "Ga", "O", "O", "O", "Ga", "Ga", "Ga", "O", "O", "O", "O", "O", "O", "Ga", "Ga", "Ga", "O", "O", "Ga", "O", "Ga", "Ga", "O", "O", "O", "Si", "Si", "Hf", "Hf", "Ni", "Si", "Ni", "Ni", "Ni", "Ni", "Si", "Si", "Ni", "Hf", "Si", "Si", "Hf", "Ni", "Ni", "Ni", "Ni", "Si", "Si", "Hf", "Hf", "Si", "Si", "Ni", "Ni", "Ni", "Ni", "Si", "Si", "Hf", "Hf", "Si", "Si", "Ni", "Ni", "Ni", "Ni", "Si", "Si"], "cartesian_positions_angstrom": [[-0.491, 8.572, -15.19], [1.76, 5.56, -15.074], [1.181, 2.619, -14.79], [-0.976, 5.756, -14.733], [-2.792, 4.278, -14.495], [-0.51, 1.163, -14.207], [1.712, 7.897, -13.332], [-0.441, 11.006, -13.369], [2.272, 3.703, -13.008], [-0.57, 3.63, -12.975], [-2.812, 6.627, -12.788], [-0.503, 8.659, -12.601], [0.07, 6.519, -12.464], [3.062, 6.518, -12.337], [1.334, 9.927, -12.294], [1.161, 3.75, -11.706], [-3.009, 6.538, -10.775], [0.07, 6.254, -10.733], [3.044, 6.279, -10.686], [0.079, 9.49, -10.207], [-1.618, 3.389, -10.248], [1.476, 3.262, -9.945], [-0.1, 2.364, -9.758], [-1.475, 8.531, -9.81], [1.531, 8.459, -9.612], [-1.488, 6.604, -9.532], [0.027, 0.477, -9.478], [1.526, 6.596, -9.454], [0.028, 10.854, -8.86], [-1.536, 4.735, -8.862], [1.523, 4.707, -8.796], [-3.03, 6.783, -8.116], [-0.015, 6.744, -8.101], [3.05, 6.726, -8.078], [-3.03, 4.862, -7.443], [3.049, 4.869, -7.394], [-0.014, 4.872, -7.404], [0.005, 2.965, -7.073], [-1.518, 9.089, -7.086], [1.522, 9.101, -7.022], [3.039, 8.095, -6.804], [0.005, 8.097, -6.802], [-3.036, 8.092, -6.781], [-1.526, 5.226, -6.259], [0.014, 11.346, -6.26], [1.515, 5.223, -6.251], [3.043, 7.619, -5.026], [-0.004, 7.62, -5.027], [-3.037, 7.617, -5.018], [-1.519, 4.751, -4.484], [0.0, 10.878, -4.484], [1.519, 4.751, -4.484], [-1.519, 9.885, -4.196], [0.0, 3.757, -4.196], [1.519, 9.885, -4.196], [-1.519, 7.976, -3.866], [0.0, 1.848, -3.866], [1.519, 7.976, -3.866], [-1.519, 6.085, -3.178], [0.0, 12.213, -3.178], [1.519, 6.085, -3.178], [3.038, 8.141, -2.462], [0.0, 8.141, -2.462], [-3.038, 8.141, -2.462], [3.038, 6.251, -1.775], [0.0, 6.251, -1.775], [-3.038, 6.251, -1.775], [3.038, 4.341, -1.445], [0.0, 4.341, -1.445], [-3.038, 4.341, -1.445], [-1.519, 3.348, -1.156], [0.0, 9.476, -1.156], [1.519, 3.348, -1.156], [-1.519, 6.604, -0.616], [0.0, 0.476, -0.616], [1.519, 6.604, -0.616], [-1.519, 2.88, 0.616], [0.0, 9.008, 0.616], [1.519, 2.88, 0.616], [-1.519, 6.136, 1.156], [0.0, 0.008, 1.156], [1.519, 6.136, 1.156], [3.038, 5.143, 1.445], [0.0, 5.143, 1.445], [-3.038, 5.143, 1.445], [-1.519, 9.361, 1.775], [0.0, 3.233, 1.775], [1.519, 9.361, 1.775], [-1.519, 7.471, 2.462], [0.0, 1.343, 2.462], [1.519, 7.471, 2.462], [-1.519, 3.399, 3.178], [0.0, 9.527, 3.178], [1.519, 3.399, 3.178], [3.038, 7.636, 3.866], [0.0, 7.636, 3.866], [-3.038, 7.636, 3.866], [3.038, 5.727, 4.196], [0.0, 5.727, 4.196], [-3.038, 5.727, 4.196], [-1.519, 4.734, 4.484], [0.0, 10.861, 4.484], [1.519, 4.734, 4.484], [-1.514, 7.985, 5.024], [-0.001, 1.874, 5.004], [1.512, 7.996, 5.022], [-1.534, 4.305, 6.276], [0.01, 10.422, 6.276], [1.527, 4.274, 6.252], [-0.006, 1.386, 6.764], [-1.513, 7.5, 6.785], [1.512, 7.525, 6.788], [3.031, 6.543, 7.047], [-3.044, 6.554, 7.086], [0.006, 6.55, 7.167], [3.051, 4.656, 7.424], [-0.003, 4.631, 7.423], [-3.047, 4.677, 7.485], [0.004, 2.727, 8.037], [-1.485, 8.827, 8.098], [1.491, 8.844, 8.116], [1.536, 4.769, 8.761], [-1.525, 4.802, 8.855], [-0.004, 10.938, 8.871], [-1.565, 2.837, 9.394], [1.538, 2.807, 9.382], [-0.041, 9.029, 9.484], [3.104, 7.095, 9.767], [-2.986, 7.091, 9.873], [1.684, 5.949, 10.211], [0.087, 7.14, 10.22], [-4.5, 6.11, 10.394], [-1.53, 6.028, 10.394], [-0.028, 3.216, 10.471], [-1.577, 9.395, 10.641], [1.456, 9.382, 10.651], [-0.022, 4.049, 11.891], [1.288, 9.918, 12.242], [0.504, 6.893, 12.491], [2.781, 4.067, 12.465], [-1.558, 5.38, 12.705], [3.175, 6.941, 12.764], [-4.087, 5.778, 12.83], [0.795, 2.267, 13.05], [-1.559, 2.941, 13.359], [0.023, 8.969, 13.984], [-1.953, 7.39, 13.995], [0.303, 4.316, 14.3], [2.09, 5.777, 14.448], [-2.413, 4.68, 15.106], [-0.582, 10.909, 15.089], [1.704, 7.898, 15.083], [-0.072, 1.451, 15.199], [2.195, 3.307, 15.227], [-0.178, 6.489, 15.227], [-2.278, 7.145, 16.452], [-0.01, 4.094, 16.563], [-4.048, 5.676, 17.014], [-1.768, 2.64, 17.005], [2.254, 5.879, 17.242], [-0.035, 8.912, 17.189], [1.716, 2.974, 17.454], [-0.568, 6.075, 17.477], [0.022, 1.579, 17.918], [-2.258, 4.654, 17.891], [0.021, 11.392, 19.124], [2.315, 8.342, 19.132], [2.838, 3.883, 19.271], [0.559, 6.971, 19.305], [0.04, 4.09, 19.651], [-2.243, 7.114, 19.618], [-0.46, 1.156, 20.033], [-2.775, 4.238, 20.024], [2.327, 5.9, 20.204], [0.016, 8.967, 20.246], [2.332, 3.587, 21.429], [0.137, 6.601, 21.484], [0.72, 2.086, 21.781], [-1.608, 5.235, 21.723]]}}, {"contact_face": "(101)", "contact_strains_percent": [3.0, -5.9], "area_angstrom2": 74.5, "formula": "Ga63Hf20Ni31O101Si32", "electron_barrier_eV": 0.4, "hole_barrier_eV": 3.79, "interface_energy_J_per_m2": -0.19, "rough_electron_barriers_at_the_semiconductors_upper_and_lower_faces_from_the_field_in_its_middle_eV": [0.57, 0.22], "k_mesh": [4, 4, 1], "largest_force_eV_per_angstrom": 0.055, "relaxation_settled": true, "thickest_mixed_layer_angstrom": 0.0, "contact_atoms": 83, "contact_atoms_over_3.6_angstrom_from_the_semiconductors": 55, "structure_from_the_learned_potential": {"lattice_angstrom": [[4.557, 6.128, 0.0], [-7.596, 6.128, 0.0], [1.327, 1.08, 38.974]], "species": ["Ni", "Ni", "Ni", "Ni", "Si", "Si", "Si", "Si", "Si", "Si", "Si", "Ni", "Ni", "Ni", "Si", "Hf", "Hf", "O", "Hf", "Hf", "O", "O", "O", "O", "O", "O", "O", "O", "Ga", "O", "Ga", "O", "Ga", "Ga", "O", "Ga", "O", "Ga", "Ga", "Ga", "O", "O", "O", "O", "O", "O", "O", "O", "Ga", "Ga", "Ga", "Ga", "O", "O", "O", "O", "Ga", "Ga", "Ga", "Ga", "O", "O", "O", "O", "O", "O", "O", "O", "Ga", "Ga", "Ga", "Ga", "O", "O", "O", "O", "Ga", "Ga", "Ga", "Ga", "O", "O", "O", "O", "O", "O", "O", "O", "Ga", "Ga", "Ga", "Ga", "O", "O", "O", "O", "Ga", "Ga", "Ga", "Ga", "O", "O", "O", "O", "O", "O", "O", "O", "Ga", "Ga", "Ga", "Ga", "O", "O", "O", "O", "Ga", "Ga", "Ga", "Ga", "O", "O", "O", "O", "O", "O", "O", "O", "Ga", "Ga", "Ga", "Ga", "O", "O", "O", "O", "Ga", "Ga", "Ga", "Ga", "O", "O", "O", "O", "O", "O", "O", "O", "Ga", "Ga", "Ga", "Ga", "O", "O", "O", "O", "Ga", "Ga", "Ga", "Ga", "O", "O", "O", "O", "O", "O", "O", "O", "Ga", "Ga", "Ga", "Ga", "O", "O", "O", "O", "Ga", "Ga", "Ga", "O", "O", "O", "Hf", "O", "Ni", "Hf", "Hf", "Hf", "Ni", "Ni", "Si", "Ni", "Si", "Si", "Si", "Si", "Si", "Si", "Si", "Ni", "Ni", "Ni", "Ni", "Hf", "Hf", "Hf", "Hf", "Ni", "Ni", "Ni", "Ni", "Si", "Si", "Si", "Si", "Si", "Si", "Si", "Si", "Ni", "Ni", "Ni", "Ni", "Hf", "Hf", "Hf", "Hf", "Ni", "Ni", "Ni", "Ni", "Si", "Si", "Si", "Si", "Si", "Si", "Si", "Si", "Ni", "Ni", "Ni", "Ni", "Hf", "Hf", "Hf", "Hf"], "cartesian_positions_angstrom": [[-5.472, 6.932, -15.455], [-0.563, 5.533, -15.37], [-2.763, 2.362, -15.359], [-2.853, 9.747, -15.057], [-0.362, 7.771, -14.996], [-5.038, 9.132, -15.013], [-2.53, 4.607, -14.964], [-7.227, 5.818, -14.639], [0.896, 4.361, -14.167], [-4.397, 5.618, -13.969], [-1.306, 1.248, -13.939], [1.243, 6.503, -13.946], [-3.781, 7.72, -13.866], [-1.012, 3.412, -13.719], [-2.312, 8.998, -12.992], [-3.634, 3.286, -12.756], [-6.265, 7.813, -12.756], [-0.912, 8.311, -12.441], [3.054, 4.951, -12.451], [-1.251, 6.089, -12.335], [-1.744, 4.034, -11.949], [-2.888, 9.949, -11.737], [1.846, 3.455, -11.71], [-4.433, 4.396, -11.302], [-6.161, 6.596, -11.107], [-2.651, 6.423, -10.881], [-0.011, 6.118, -10.794], [3.048, 6.017, -10.797], [-4.452, 6.2, -10.356], [1.554, 8.381, -10.218], [-1.49, 3.371, -10.191], [-0.036, 2.294, -10.051], [-2.969, 9.279, -9.955], [1.64, 3.064, -9.876], [-4.418, 8.17, -9.818], [0.102, 9.454, -9.781], [-1.378, 8.449, -9.71], [1.527, 6.46, -9.618], [-0.001, 0.407, -9.554], [-1.467, 6.571, -9.337], [-3.016, 10.785, -8.896], [-1.501, 4.648, -8.876], [1.542, 4.592, -8.854], [-4.511, 4.896, -8.822], [2.99, 6.729, -8.224], [-6.265, 6.76, -8.147], [0.102, 6.712, -8.146], [-2.798, 6.76, -7.99], [-6.067, 4.968, -7.403], [3.04, 4.846, -7.406], [-3.042, 4.958, -7.371], [0.023, 4.805, -7.398], [-3.078, 2.958, -7.319], [-4.563, 9.044, -7.182], [-0.006, 2.905, -7.218], [-1.478, 9.155, -7.116], [-1.553, 1.955, -6.868], [-6.087, 8.038, -6.811], [-0.0, 8.084, -6.803], [-3.003, 8.13, -6.781], [-3.062, 11.335, -6.275], [-4.557, 5.282, -6.247], [1.528, 5.192, -6.279], [-1.483, 5.135, -6.272], [0.005, 7.607, -5.058], [-1.538, 1.521, -5.092], [-3.032, 7.631, -5.035], [-6.08, 7.614, -5.046], [-3.038, 10.878, -4.484], [-4.557, 4.751, -4.484], [1.519, 4.751, -4.484], [-1.519, 4.751, -4.484], [0.0, 3.757, -4.196], [-4.557, 9.885, -4.196], [-3.038, 3.757, -4.196], [-1.519, 9.885, -4.196], [0.0, 1.848, -3.866], [-4.557, 7.976, -3.866], [1.519, 7.976, -3.866], [-1.519, 7.976, -3.866], [-3.038, 12.213, -3.178], [-4.557, 6.085, -3.178], [1.519, 6.085, -3.178], [-1.519, 6.085, -3.178], [0.0, 8.141, -2.462], [-1.519, 2.013, -2.462], [-3.038, 8.141, -2.462], [-6.076, 8.141, -2.462], [0.0, 6.251, -1.775], [3.038, 6.251, -1.775], [-3.038, 6.251, -1.775], [-6.076, 6.251, -1.775], [0.0, 4.341, -1.445], [3.038, 4.341, -1.445], [-3.038, 4.341, -1.445], [-1.519, 10.469, -1.445], [0.0, 9.476, -1.156], [-1.519, 3.348, -1.156], [-3.038, 9.476, -1.156], [1.519, 3.348, -1.156], [0.0, 0.476, -0.616], [-4.557, 6.604, -0.616], [1.519, 6.604, -0.616], [-1.519, 6.604, -0.616], [0.0, 9.008, 0.616], [-1.519, 2.88, 0.616], [-3.038, 9.008, 0.616], [1.519, 2.88, 0.616], [0.0, 0.008, 1.156], [-4.557, 6.136, 1.156], [1.519, 6.136, 1.156], [-1.519, 6.136, 1.156], [0.0, 5.143, 1.445], [3.038, 5.143, 1.445], [-3.038, 5.143, 1.445], [-6.076, 5.143, 1.445], [0.0, 3.233, 1.775], [-4.557, 9.361, 1.775], [-3.038, 3.233, 1.775], [-1.519, 9.361, 1.775], [0.0, 1.343, 2.462], [-4.557, 7.471, 2.462], [1.519, 7.471, 2.462], [-1.519, 7.471, 2.462], [0.0, 9.527, 3.178], [-1.519, 3.399, 3.178], [-3.038, 9.527, 3.178], [1.519, 3.399, 3.178], [0.0, 7.636, 3.866], [-1.519, 1.509, 3.866], [-3.038, 7.636, 3.866], [-6.076, 7.636, 3.866], [0.0, 5.727, 4.196], [3.038, 5.727, 4.196], [-3.038, 5.727, 4.196], [-6.076, 5.727, 4.196], [-4.557, 4.734, 4.484], [-1.519, 4.734, 4.484], [-3.038, 10.861, 4.484], [1.519, 4.734, 4.484], [0.007, 1.878, 5.029], [-4.557, 7.99, 5.038], [1.517, 8.024, 5.012], [-1.523, 8.01, 5.058], [-4.55, 4.372, 6.328], [-1.504, 4.289, 6.259], [-3.027, 10.398, 6.282], [1.49, 4.279, 6.267], [1.528, 7.509, 6.747], [-4.565, 7.47, 6.768], [-0.002, 1.425, 6.785], [-1.519, 7.521, 6.812], [3.05, 6.546, 7.064], [0.004, 6.576, 7.143], [-3.034, 6.579, 7.218], [-6.096, 6.581, 7.215], [3.01, 4.662, 7.36], [-1.52, 10.818, 7.458], [-2.958, 4.67, 7.468], [-0.038, 4.671, 7.478], [-3.059, 2.743, 8.009], [-4.59, 8.826, 8.081], [0.04, 2.7, 8.135], [-1.545, 8.848, 8.207], [1.53, 4.804, 8.785], [-3.013, 10.891, 8.822], [-1.504, 4.726, 8.838], [-4.647, 4.795, 8.983], [0.098, 8.982, 9.275], [-3.16, 8.968, 9.357], [1.527, 2.916, 9.399], [-1.488, 2.944, 9.497], [2.939, 7.177, 9.746], [-0.04, 7.139, 9.874], [-3.047, 7.181, 10.058], [-6.098, 7.144, 10.201], [4.392, 6.043, 10.204], [1.475, 6.042, 10.254], [-4.526, 5.982, 10.499], [-3.082, 3.217, 10.606], [-4.521, 9.494, 10.629], [0.137, 3.1, 10.778], [-1.455, 6.831, 11.225], [-1.262, 8.846, 11.309], [0.373, 4.682, 12.027], [0.775, 1.715, 12.212], [3.181, 4.571, 12.243], [0.553, 9.321, 12.324], [-4.446, 5.938, 12.873], [-2.238, 9.052, 13.076], [0.806, 6.53, 13.144], [2.706, 7.656, 13.255], [-1.87, 11.23, 13.227], [-1.248, 3.695, 13.315], [-4.274, 8.138, 13.366], [1.59, 3.51, 14.125], [-2.995, 4.894, 14.263], [4.146, 6.364, 14.346], [-0.783, 7.83, 14.317], [-2.845, 7.074, 14.7], [-0.509, 10.135, 14.717], [2.1, 5.602, 14.744], [-0.174, 2.423, 14.866], [1.624, 8.41, 15.714], [-3.361, 9.912, 15.565], [-0.667, 5.338, 15.722], [-5.605, 6.857, 15.638], [-3.446, 5.145, 16.452], [3.787, 6.688, 16.546], [-1.185, 8.215, 16.474], [1.48, 3.685, 16.365], [-0.87, 10.378, 16.927], [1.785, 5.825, 16.964], [-3.16, 7.318, 16.924], [-0.44, 2.731, 17.044], [-2.489, 11.645, 17.879], [0.142, 7.091, 17.86], [-4.828, 8.621, 17.743], [-2.127, 4.016, 17.85], [0.452, 9.253, 18.311], [3.114, 4.652, 18.265], [-1.839, 6.186, 18.288], [0.851, 1.539, 18.391], [2.639, 7.525, 19.19], [-2.339, 9.038, 19.152], [0.34, 4.474, 19.165], [-4.611, 5.968, 19.162], [-2.433, 4.242, 20.049], [-2.775, 11.898, 20.111], [-0.184, 7.332, 20.045], [-5.097, 8.925, 19.924], [0.124, 9.508, 20.501], [2.79, 4.94, 20.471], [-2.17, 6.428, 20.474], [0.63, 1.806, 20.593], [-1.512, 10.735, 21.523], [1.172, 6.222, 21.4], [-3.893, 7.686, 21.311], [-1.067, 3.12, 21.393], [1.503, 8.381, 21.846], [-3.513, 9.842, 21.779], [-0.792, 5.299, 21.845], [-5.783, 6.72, 22.091], [3.685, 6.637, 22.639], [-1.371, 8.121, 22.557], [1.363, 3.601, 22.714], [-3.545, 5.143, 22.586]]}, "structure_relaxed_in_r2scan": {"lattice_angstrom": [[4.557, 6.128, 0.0], [-7.596, 6.128, 0.0], [1.304, 1.08, 38.911]], "species": ["Ni", "Ni", "Ni", "Ni", "Si", "Si", "Si", "Si", "Si", "Si", "Si", "Ni", "Ni", "Ni", "Si", "Hf", "Hf", "O", "Hf", "Hf", "O", "O", "O", "O", "O", "O", "O", "O", "Ga", "O", "Ga", "O", "Ga", "Ga", "O", "Ga", "O", "Ga", "Ga", "Ga", "O", "O", "O", "O", "O", "O", "O", "O", "Ga", "Ga", "Ga", "Ga", "O", "O", "O", "O", "Ga", "Ga", "Ga", "Ga", "O", "O", "O", "O", "O", "O", "O", "O", "Ga", "Ga", "Ga", "Ga", "O", "O", "O", "O", "Ga", "Ga", "Ga", "Ga", "O", "O", "O", "O", "O", "O", "O", "O", "Ga", "Ga", "Ga", "Ga", "O", "O", "O", "O", "Ga", "Ga", "Ga", "Ga", "O", "O", "O", "O", "O", "O", "O", "O", "Ga", "Ga", "Ga", "Ga", "O", "O", "O", "O", "Ga", "Ga", "Ga", "Ga", "O", "O", "O", "O", "O", "O", "O", "O", "Ga", "Ga", "Ga", "Ga", "O", "O", "O", "O", "Ga", "Ga", "Ga", "Ga", "O", "O", "O", "O", "O", "O", "O", "O", "Ga", "Ga", "Ga", "Ga", "O", "O", "O", "O", "Ga", "Ga", "Ga", "Ga", "O", "O", "O", "O", "O", "O", "O", "O", "Ga", "Ga", "Ga", "Ga", "O", "O", "O", "O", "Ga", "Ga", "Ga", "O", "O", "O", "Hf", "O", "Ni", "Hf", "Hf", "Hf", "Ni", "Ni", "Si", "Ni", "Si", "Si", "Si", "Si", "Si", "Si", "Si", "Ni", "Ni", "Ni", "Ni", "Hf", "Hf", "Hf", "Hf", "Ni", "Ni", "Ni", "Ni", "Si", "Si", "Si", "Si", "Si", "Si", "Si", "Si", "Ni", "Ni", "Ni", "Ni", "Hf", "Hf", "Hf", "Hf", "Ni", "Ni", "Ni", "Ni", "Si", "Si", "Si", "Si", "Si", "Si", "Si", "Si", "Ni", "Ni", "Ni", "Ni", "Hf", "Hf", "Hf", "Hf"], "cartesian_positions_angstrom": [[-5.45, 6.983, -15.372], [-0.498, 5.611, -15.326], [-2.719, 2.375, -15.305], [-2.778, 9.803, -14.949], [-0.332, 7.843, -14.952], [-4.979, 9.192, -14.958], [-2.429, 4.619, -14.939], [-7.278, 5.903, -14.661], [0.933, 4.419, -14.157], [-4.222, 5.688, -13.961], [-1.291, 1.277, -13.839], [1.244, 6.566, -13.823], [-3.763, 7.787, -13.766], [-0.946, 3.435, -13.704], [-2.241, 9.035, -12.932], [-3.613, 3.35, -12.776], [-6.249, 7.882, -12.731], [-0.857, 8.344, -12.322], [3.082, 4.94, -12.467], [-1.325, 6.138, -12.382], [-1.758, 4.068, -11.913], [-2.847, 9.985, -11.672], [1.84, 3.499, -11.666], [-4.452, 4.448, -11.293], [-6.179, 6.637, -11.07], [-2.672, 6.451, -10.835], [-0.069, 6.132, -10.744], [3.044, 5.987, -10.752], [-4.464, 6.213, -10.368], [1.539, 8.402, -10.154], [-1.513, 3.396, -10.179], [-0.061, 2.319, -10.0], [-2.998, 9.287, -9.928], [1.612, 3.086, -9.857], [-4.451, 8.198, -9.77], [0.056, 9.466, -9.834], [-1.414, 8.475, -9.613], [1.502, 6.467, -9.659], [-0.015, 0.417, -9.563], [-1.465, 6.576, -9.346], [-3.025, 10.792, -8.847], [-1.521, 4.647, -8.824], [1.527, 4.603, -8.814], [-4.524, 4.879, -8.797], [2.982, 6.735, -8.198], [-6.286, 6.762, -8.117], [0.092, 6.715, -8.108], [-2.797, 6.758, -7.964], [-6.068, 4.968, -7.413], [3.037, 4.872, -7.413], [-3.043, 4.956, -7.382], [0.017, 4.825, -7.398], [-3.072, 2.967, -7.226], [-4.565, 9.064, -7.122], [-0.006, 2.925, -7.148], [-1.486, 9.167, -7.038], [-1.549, 1.954, -6.867], [-6.085, 8.046, -6.811], [-0.008, 8.088, -6.806], [-3.007, 8.131, -6.782], [-3.064, 11.346, -6.255], [-4.558, 5.292, -6.233], [1.527, 5.204, -6.258], [-1.486, 5.153, -6.25], [0.004, 7.621, -5.036], [-1.533, 1.526, -5.067], [-3.034, 7.641, -5.015], [-6.078, 7.626, -5.027], [-3.038, 10.878, -4.484], [-4.557, 4.751, -4.484], [1.519, 4.751, -4.484], [-1.519, 4.751, -4.484], [0.0, 3.757, -4.196], [-4.557, 9.885, -4.196], [-3.038, 3.757, -4.196], [-1.519, 9.885, -4.196], [0.0, 1.848, -3.866], [-4.557, 7.976, -3.866], [1.519, 7.976, -3.866], [-1.519, 7.976, -3.866], [-3.038, 12.213, -3.178], [-4.557, 6.085, -3.178], [1.519, 6.085, -3.178], [-1.519, 6.085, -3.178], [0.0, 8.141, -2.462], [-1.519, 2.013, -2.462], [-3.038, 8.141, -2.462], [-6.076, 8.141, -2.462], [0.0, 6.251, -1.775], [3.038, 6.251, -1.775], [-3.038, 6.251, -1.775], [-6.076, 6.251, -1.775], [0.0, 4.341, -1.445], [3.038, 4.341, -1.445], [-3.038, 4.341, -1.445], [-1.519, 10.469, -1.445], [0.0, 9.476, -1.156], [-1.519, 3.348, -1.156], [-3.038, 9.476, -1.156], [1.519, 3.348, -1.156], [0.0, 0.476, -0.616], [-4.557, 6.604, -0.616], [1.519, 6.604, -0.616], [-1.519, 6.604, -0.616], [0.0, 9.008, 0.616], [-1.519, 2.88, 0.616], [-3.038, 9.008, 0.616], [1.519, 2.88, 0.616], [0.0, 0.008, 1.156], [-4.557, 6.136, 1.156], [1.519, 6.136, 1.156], [-1.519, 6.136, 1.156], [0.0, 5.143, 1.445], [3.038, 5.143, 1.445], [-3.038, 5.143, 1.445], [-6.076, 5.143, 1.445], [0.0, 3.233, 1.775], [-4.557, 9.361, 1.775], [-3.038, 3.233, 1.775], [-1.519, 9.361, 1.775], [0.0, 1.343, 2.462], [-4.557, 7.471, 2.462], [1.519, 7.471, 2.462], [-1.519, 7.471, 2.462], [0.0, 9.527, 3.178], [-1.519, 3.399, 3.178], [-3.038, 9.527, 3.178], [1.519, 3.399, 3.178], [0.0, 7.636, 3.866], [-1.519, 1.509, 3.866], [-3.038, 7.636, 3.866], [-6.076, 7.636, 3.866], [0.0, 5.727, 4.196], [3.038, 5.727, 4.196], [-3.038, 5.727, 4.196], [-6.076, 5.727, 4.196], [-4.557, 4.734, 4.484], [-1.519, 4.734, 4.484], [-3.038, 10.861, 4.484], [1.519, 4.734, 4.484], [0.006, 1.86, 5.015], [-4.557, 7.974, 5.022], [1.515, 7.995, 4.999], [-1.523, 7.985, 5.045], [-4.559, 4.344, 6.295], [-1.514, 4.258, 6.239], [-3.024, 10.381, 6.26], [1.495, 4.255, 6.247], [1.518, 7.481, 6.75], [-4.562, 7.456, 6.768], [-0.004, 1.403, 6.784], [-1.522, 7.496, 6.818], [3.047, 6.519, 7.014], [-0.005, 6.532, 7.101], [-3.038, 6.539, 7.169], [-6.094, 6.551, 7.156], [3.014, 4.639, 7.363], [-1.509, 10.79, 7.461], [-2.977, 4.627, 7.48], [-0.044, 4.632, 7.477], [-3.104, 2.709, 7.988], [-4.575, 8.814, 8.059], [0.057, 2.677, 8.12], [-1.546, 8.828, 8.182], [1.525, 4.792, 8.758], [-3.014, 10.889, 8.789], [-1.508, 4.681, 8.798], [-4.627, 4.776, 8.937], [0.079, 8.936, 9.297], [-3.153, 8.975, 9.361], [1.544, 2.912, 9.4], [-1.477, 2.927, 9.525], [2.937, 7.162, 9.692], [-0.06, 7.099, 9.911], [-3.03, 7.201, 10.056], [-6.082, 7.148, 10.145], [4.407, 6.058, 10.178], [1.474, 6.039, 10.245], [-4.508, 5.984, 10.478], [-3.076, 3.199, 10.57], [-4.524, 9.513, 10.602], [0.144, 3.108, 10.761], [-1.49, 6.895, 11.317], [-1.224, 8.909, 11.225], [0.425, 4.65, 12.058], [0.812, 1.709, 12.202], [3.224, 4.618, 12.225], [0.56, 9.395, 12.303], [-4.429, 5.964, 12.846], [-2.215, 9.086, 13.07], [0.812, 6.567, 13.129], [2.716, 7.686, 13.223], [-1.862, 11.277, 13.264], [-1.271, 3.724, 13.304], [-4.246, 8.168, 13.329], [1.636, 3.524, 14.109], [-2.986, 4.951, 14.241], [4.138, 6.411, 14.325], [-0.782, 7.85, 14.284], [-2.834, 7.122, 14.688], [-0.487, 10.141, 14.702], [2.099, 5.641, 14.744], [-0.164, 2.464, 14.846], [1.651, 8.432, 15.662], [-3.343, 9.926, 15.538], [-0.66, 5.362, 15.718], [-5.599, 6.871, 15.604], [-3.441, 5.167, 16.423], [3.786, 6.718, 16.533], [-1.164, 8.238, 16.448], [1.495, 3.705, 16.355], [-0.864, 10.404, 16.906], [1.786, 5.85, 16.945], [-3.144, 7.34, 16.906], [-0.441, 2.764, 17.017], [-2.483, 11.673, 17.866], [0.145, 7.128, 17.848], [-4.812, 8.645, 17.747], [-2.135, 4.043, 17.833], [0.437, 9.289, 18.312], [3.11, 4.685, 18.245], [-1.836, 6.212, 18.281], [0.841, 1.573, 18.355], [2.637, 7.574, 19.194], [-2.334, 9.082, 19.153], [0.333, 4.51, 19.175], [-4.606, 6.026, 19.153], [-2.435, 4.294, 20.03], [-2.762, 11.923, 20.102], [-0.162, 7.387, 20.032], [-5.107, 8.946, 19.925], [0.116, 9.567, 20.496], [2.795, 4.969, 20.459], [-2.15, 6.479, 20.468], [0.587, 1.855, 20.545], [-1.492, 10.811, 21.554], [1.191, 6.277, 21.396], [-3.846, 7.754, 21.316], [-1.082, 3.176, 21.386], [1.491, 8.448, 21.831], [-3.491, 9.91, 21.766], [-0.771, 5.344, 21.807], [-5.758, 6.833, 22.027], [3.702, 6.697, 22.618], [-1.383, 8.175, 22.606], [1.368, 3.625, 22.704], [-3.533, 5.216, 22.581]]}}], "notes_on_the_results": {"notes": ["in cells 1 and 4 one or more of the contact's atoms have at least four O neighbours, as in their oxide, which the mixed layer's thickness can miss; the barrier is that of this reacted interface", "in cell 4 the two interfaces together hold much more O than the semiconductor's formula gives, as the search could add and remove atoms; a real contact with less O to draw on could have another barrier", "at electron barriers under 0.31 eV the Fermi level is inside r²SCAN's own conduction band, whose electrons may hold the barrier up", "a negative interface energy may mean that the two crystals gain by reacting, or may come from where a free chemical potential was put in its range. The barrier is that of the arrangements found, and another search could give a different one", "the search could add or remove atoms at the chemical potentials given, as if from a reservoir, and the interface energy includes what that gained; had the two crystals been their only source, with pure elements left over, the same cells would give 1.98 J/m², or less if those elements reacted in turn", "the valence edge is the highest level on the k-mesh, without spin–orbit coupling, so the gap and the hole barrier may be a little over this method's converged values"]}, "run_times": ["structure search with the learned potential PET-MAD, 4 runs (179 to 254 atoms): 973 to 1,866 s each on 16 vCPUs (AMD EPYC).", "r²SCAN relaxation, 4 runs (179 to 254 atoms): 326 to 912 s each on 16 vCPUs (Intel Xeon).", "r²SCAN single point (254 atoms): 1,168 s on 60 vCPUs (Intel Xeon).", "r²SCAN single point, 2 runs (179 to 180 atoms): 275 to 694 s each on 16 vCPUs (Intel Xeon).", "r²SCAN single point (247 atoms): 224 s on 60 vCPUs (AMD EPYC)."]}